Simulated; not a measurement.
{"material": "amorphous Ni₄₈Zr₂₇P₂₅", "nominal_atomic_percent": {"Ni": 48.0, "P": 25.0, "Zr": 27.0}, "how_its_cells_were_made": "The learned potential PET-MAD-S 1.6 cooled 6 melts of about 100 atoms (starting temperature 2000 to 2300 K) at 22 to 25 K/ps, with its pressure corrected to DFT's, to 45% of their starting temperature, and then to 300 K in a few ps. VASP, in r²SCAN at one k-point, without spin, then relaxed each glass's atoms and volume at 0 K. So fast a quench leaves more disorder than a real glass has, and the composition may really crystallise or unmix.", "cell": "Number 2 of 6. One cell's values scatter about the glass's.", "atoms_in_the_cell": {"Ni": 50, "P": 26, "Zr": 28}, "structure": {"method": "A learned potential's quench, relaxed in r²SCAN by VASP.", "cubic_cell_side_angstrom": 11.327, "positions_angstrom": {"Ni": [[10.62, 1.65, 0.71], [7.77, 4.28, 0.21], [5.9, 0.97, 4.36], [2.31, 0.47, 4.64], [1.29, 0.12, 1.03], [11.05, 7.21, 1.73], [9.88, 9.49, 1.83], [6.95, 2.13, 6.17], [2.41, 3.86, 0.9], [7.03, 1.66, 10.9], [3.86, 7.21, 10.48], [9.45, 3.26, 10.27], [10.34, 3.1, 8.05], [3.28, 1.48, 0.96], [10.44, 0.36, 2.67], [7.14, 1.6, 2.27], [1.28, 5.16, 2.74], [10.72, 5.27, 9.52], [7.0, 9.06, 0.63], [2.13, 4.36, 4.83], [9.31, 2.8, 2.87], [5.49, 10.03, 4.26], [9.9, 10.1, 7.7], [3.55, 8.97, 2.68], [3.21, 9.48, 5.27], [6.12, 11.03, 6.56], [9.18, 6.26, 0.01], [7.98, 2.56, 8.35], [10.61, 8.54, 5.87], [7.56, 10.14, 8.5], [9.38, 8.05, 3.59], [5.87, 8.75, 7.48], [7.36, 7.9, 9.67], [6.84, 3.32, 3.95], [4.06, 6.45, 1.77], [1.65, 5.79, 6.89], [2.75, 1.54, 7.13], [3.91, 3.03, 10.34], [8.58, 0.06, 0.91], [0.33, 10.49, 9.5], [9.92, 10.28, 4.56], [6.28, 3.69, 9.79], [10.13, 0.94, 6.57], [7.81, 10.13, 3.06], [9.21, 6.61, 6.76], [3.55, 4.2, 2.96], [4.05, 1.67, 3.16], [3.8, 10.59, 7.64], [1.86, 6.2, 9.45], [1.83, 6.19, 0.52]], "P": [[5.49, 5.19, 3.42], [6.42, 3.85, 7.4], [4.9, 1.07, 10.9], [8.09, 0.52, 7.24], [8.82, 8.24, 8.07], [10.8, 5.15, 7.28], [2.3, 9.53, 9.06], [2.68, 3.79, 6.89], [1.29, 2.22, 0.14], [3.75, 5.13, 11.15], [4.16, 0.39, 5.78], [4.74, 8.47, 0.89], [10.85, 4.04, 3.65], [0.47, 1.33, 8.21], [8.51, 7.71, 1.53], [11.32, 6.88, 10.8], [1.46, 8.06, 5.85], [5.52, 7.11, 8.9], [7.32, 10.75, 10.55], [0.05, 0.64, 4.62], [10.77, 10.78, 0.31], [8.41, 6.58, 4.79], [1.86, 7.31, 2.44], [8.64, 2.4, 0.87], [5.11, 8.32, 5.49], [2.88, 11.13, 2.52]], "Zr": [[3.31, 6.62, 4.49], [5.41, 3.32, 1.33], [5.03, 9.68, 9.9], [6.3, 6.34, 0.08], [5.48, 1.47, 8.4], [8.44, 0.96, 4.4], [6.28, 7.81, 3.1], [8.17, 5.3, 8.91], [5.5, 11.01, 1.75], [1.79, 8.9, 0.23], [3.41, 7.8, 7.56], [1.34, 2.27, 2.88], [0.45, 2.87, 5.89], [10.93, 4.35, 0.82], [1.38, 3.63, 9.24], [9.47, 0.79, 9.54], [4.58, 3.17, 5.27], [1.07, 10.55, 6.76], [8.8, 4.01, 5.74], [0.86, 9.52, 3.51], [8.2, 5.21, 2.62], [9.49, 8.89, 10.53], [0.17, 7.77, 8.25], [6.25, 6.06, 5.97], [7.89, 9.13, 5.7], [11.21, 6.33, 4.72], [4.29, 4.89, 8.49], [2.57, 0.7, 9.73]]}}, "density": {"method": "The volume that VASP's r²SCAN gave after the learned potential's quench.", "known_error": "Against 31 measured amorphous metals it was 3% high on average, and its root-mean-square error in a change was 9%.", "g_per_cm3": 7.19}, "resistivity": {"method": "Calculated by the Kubo–Greenwood formula, in r²SCAN without spin, by our plane-wave PAW DFT code, at 500 eV on a shifted 3×3×3 mesh. The formula's delta function is broadened to a half-width of 0.1 eV at 1/e of its height. The conductivity is averaged over the axes. The structure is VASP's relaxed one, with no thermal motion, so the temperature enters only by the Fermi function. Spin–orbit coupling, localisation beyond the cell, and a real sample's impurities, voids and surfaces are left out.", "known_error": "It narrowly missed our bar on 93 measured amorphous metals with under 40% of Mn, Fe and Co. It was about 10% low on average, and the root-mean-square error of the logarithm was 26% (32% among films), against 53% for one constant. By a split made afterwards, the 71 that are based on transition metals give 21% against 28%, with 83% of clearly different pairs in the right order, where our bar is 85%. All ten that measure over 300 µΩ cm came out at 0.4 to 0.7 of that. Only one of the 93 held nitrogen, and none was a boride or phosphide of an early transition metal.", "at_300_k_microohm_cm": 213.0, "at_other_broadenings_microohm_cm": {"0.05 eV": 232.0, "0.2 eV": 208.0, "0.4 eV": 208.0}, "notes_on_the_results": {"cautions": ["The ten checked alloys that were calculated at over 200 µΩ cm came out at 0.5 to 1.4 of their measured values, and mostly too low."]}}, "density_of_states": {"method": "Our sums over the same levels, in r²SCAN without spin, by our plane-wave PAW DFT code, each broadened by exp(−x²/s²) with s = 0.15 eV, and counting both spins.", "known_error": "It wasn't checked against measurements. A measured Sommerfeld coefficient is larger than the bare one, by the electrons' coupling to vibrations and spins.", "at_the_fermi_level_per_ev_and_atom": 0.55}, "run_times": ["r²SCAN ground state and Kubo–Greenwood sums in our DFT code (104 atoms): 250 s on 16 vCPUs (AMD EPYC)."]}